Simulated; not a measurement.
{"formula": "HgTe", "space_group": "F-43m", "property": "dilute substitutional solute", "of": {"solute": "Ni"}, "method": {"name": "r²SCAN+rVV10 supercell, relaxed in a fixed cell and corrected for its strain", "program": "dft", "known_error": "In pure non-magnetic metals, plain r²SCAN missed 22 measured heats of solution by 0.13 eV on average and up to 0.5, 32 changes of volume by 0.6 Å³ and up to 3.8, with transition metals' the worst, and 18 bindings with a vacancy by 0.07 eV and up to 0.2, and all three heats at saturation were 0.3 to 0.7 eV too high; no compound was checked."}, "notes": ["One atom of Ni took the place of one of Hg or Te in a supercell of 54 atoms that repeats every 13.8 Å, and the atoms were relaxed in the fixed cell. Each of two unlike sites was calculated.", "No site between the atoms was calculated. Each relaxation kept its starting symmetry, so a lower form with less would have been missed. Zero-point motion and the entropy of vibrations are left out.", "The values leave out spin–orbit coupling."], "caution": "Some of these results are doubtful; see the notes after them.", "values": {"replaces": "Hg", "heat_of_solution_from_its_element_eV": 0.39, "chemical_potential_of_the_replaced_atom_for_that_heat_from_its_element_eV": -0.32, "heat_of_solution_at_saturation_eV": 0.82, "change_of_volume_Å3_per_solute_atom": -27.6, "solute_moment_μB": 1.0}, "structure": {"cell": {"a": 6.526}, "sites": [["Hg", "4a", 0, 0, 0], ["Te", "4c", 0.25, 0.25, 0.25]], "relaxed_in": "r²SCAN+rVV10", "starting_structure": "a measured one from the Crystallography Open Database"}, "ground_state": {"method": "r²SCAN+rVV10", "program": "dft", "energy_above_hull_meV_per_atom": 0, "magnetic_order": "none"}, "notes_on_the_results": {"notes": ["Its heat of solution on Hg is 0.39 eV, counted from ferromagnetic fcc Ni (space group Fm-3m). That is for the growth of the host that favours the solute most, with a chemical potential, counted from the element at 0 K, of −0.32 eV for Hg, in equilibrium with elemental Te. It would be 2.92 eV on Te, in the growth that favours each. At saturation the heat on Hg is 0.82 eV, with chemical potentials, counted from the elements at 0 K, of −0.11 eV for Ni and 0.00 eV for Hg, in equilibrium with elemental Hg and solid Ni₃Te₄ (structure by analogy). The higher that is, the less dissolves.", "Relaxing moves the nearest atoms: 4 Te by 0.29 Å inwards on average. By the cell's stress and the host's bulk modulus, each atom of Ni would shrink the crystal by 27.6 Å³, or 80% of a mean atom's volume. For the fixed cell's strain, 0.04 eV has been taken off its energy there. For so large a misfit, larger cells changed the heats by up to 0.2 eV in our tests. The Ni has a moment of 1.00 μB. A real solute's may fluctuate or be screened, which this calculation can't show, and its size and heat depend on it.", "The whole cell has a net moment of 1.8 μB.", "Only the neutral solute was calculated. The host's bands only touch or overlap slightly, so the real crystal may have a gap, and a charged solute may then cost less.", "The remaining notes are on the crystal's structure and ground state.", "The ground state's bands, in r²SCAN+rVV10, touch or overlap only slightly, and that functional can close a real gap."]}, "run_times": {"this_property": ["Choice of a supercell: 4 s on 16 vCPUs (AMD EPYC).", "r²SCAN+rVV10 single point, 3 runs (2 atoms, 15×15×15 k-mesh): 7 to 9 s each on 4 vCPUs (AMD EPYC), summing to 23 s.", "r²SCAN+rVV10 single point, 4 runs (54 atoms): from 37 s (2×2×2 k-mesh, spin-polarised) to 3.3 min (5×5×5 k-mesh, spin-polarised) on 16 vCPUs (AMD EPYC), summing to 7.0 min.", "r²SCAN+rVV10 relaxation in a fixed cell, 5 runs (54 atoms, 2×2×2 k-mesh): from 21 s (3 steps) to 53 s (spin-polarised, 3 steps) on 16 vCPUs (AMD EPYC), summing to 3.2 min.", "Together these used 2.8 vCPU-hours.", "Its runs, timed or not, include those on the perfect crystal, but not any shared ones behind its elements' energies and its competing phases."]}}